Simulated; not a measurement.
{"formula": "Cd2Ru2O7", "space_group": "Fd-3m", "property": "Mössbauer parameters", "of": {"nucleus": "99Ru"}, "method": {"name": "r²SCAN", "program": "dft", "known_error": "In our tests its isomer shifts missed 11 measured ones by 0.06 mm/s on average, of a range of 1.9."}, "notes": ["The parameters are for atoms at rest. Velocities are for the γ ray of 89.4 keV. The coupling is eQVzz, for the excited level's tabulated quadrupole moment Q of +231 mb (Stone, IAEA, INDC(NDS)-0833, 2021).", "The hyperfine field rests on the calculated magnetic order, leaves out its orbital and dipolar parts, which can be as large, and isn't given as a value. In our tests on two oxides, with parallel spins, it was 0.9 and 2.9 times the measured one.", "The isomer shift is against Ru metal, from the density at the nucleus by a straight line that is fitted to the measured shifts of 11 sites. Four of those are complex ions, which we calculated in salts of our own choice. We haven't compared this nucleus's calculated couplings with measured ones.", "The gradients are those of the magnetic state, whose order, uneven filling of the orbitals or slight distortion can give a site a gradient or an asymmetry that the structure's symmetry forbids.", "The gradient at Ru depends on how its open d shell is filled, which spin–orbit coupling, left out here, can change. In our tests on four salts of Fe with nearly degenerate d orbitals, the splittings were mostly 1.6 to 3 times too large.", "The remaining notes are on the crystal's structure and ground state.", "r²SCAN can choose the wrong magnetic order, or give one to a crystal that really has none."], "caution": "The crystal's structure or ground state is in some doubt; see the notes after the results.", "values": {"sites": {"Ru": {"isomer_shift_mm_per_s": 0.06, "quadrupole_coupling_mm_per_s": 0.12, "Vzz_1e21_V_per_m2": 1.49, "asymmetry": 0.77, "Vzz_axis": "at 51° to its shortest bond (to O)", "contact_hyperfine_field_T": null}}}, "structure": {"origin_choice": 2, "cell": {"a": 10.135}, "sites": [["Cd", "16c", 0, 0, 0], ["Ru", "16d", 0.5, 0.5, 0.5], ["O", "8a", 0.125, 0.125, 0.125], ["O", "48f", 0.4301, 0.125, 0.125]], "relaxed_in": "r²SCAN", "starting_structure": "a calculated one from the Materials Project"}, "ground_state": {"method": "r²SCAN", "program": "dft", "energy_above_hull_meV_per_atom": 0, "magnetic_order": "antiferromagnetic"}, "notes_on_the_results": {"notes": ["At Ru the calculation gives a contact hyperfine field of size 42.9 T.", "By Löwdin's projections, Ru's d orbitals hold 5.95 electrons, and dxy + dx²−y² − (dxz + dyz)/2 − dz² is −0.01, with z along the axis of Vzz. These counts move charge from anions to cations, so they compare only between sites with like neighbours, and to about 0.03 electron. A positive imbalance makes Vzz more positive, but uneven p orbitals, which aren't counted, often outweigh it.", "The remaining notes are on the crystal's structure and ground state.", "In its magnetic order, a distortion shifts atoms by up to 0.06 Å, which is averaged out in the structure that is given.", "Without a U, the gap in r²SCAN of a compound with moments on an open d shell can be several times too narrow.", "The ground state leaves out spin–orbit coupling, which is strong on Ru, and can change or remove the moments, and with them the order and any gap."]}, "run_times": {"this_property": ["r²SCAN single point with electric field gradients (44 atoms, 72 k-points, spin-polarised): 78 s on 16 vCPUs (AMD EPYC).", "r²SCAN single point (44 atoms, 72 k-points, spin-polarised): 1.8 min on 16 vCPUs (AMD EPYC).", "Together these used 49 vCPU-minutes."]}}